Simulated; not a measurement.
{"formula": "Na2CdGe2S6", "space_group": "Cc", "property": "formation and cohesive energy", "units": {"formation energy": "eV per atom", "cohesive energy": "eV per atom"}, "notes": ["The measured volume is a single paper's, mostly at room temperature, and other papers' can differ from it by 1 or 2%.", "These energies are for 0 K, without zero-point motion, and without spin–orbit coupling unless their method names it.", "The starting structure is a measured one from the Crystallography Open Database, with 22 atoms in the primitive cell.", "A method without structure_from relaxed the crystal itself. Its time sums all of its runs on this crystal, with any search of magnetic orders. A method with structure_from starts from that ground state, whose runs its time leaves out, and so does one with relaxed_again_from, which then relaxes the crystal by its own method. Runs on elements and free atoms, which many crystals share, are mostly left out too. Machines differ, so like runs' times can differ severalfold. K-points are counted before symmetry."], "calculated": {"the local density approximation": [{"method": "LDA", "program": "our DFT code", "notes": ["Its PAW files were made for PBE, and in tests two programs' LDA formation energies typically differed by 0.01 eV per atom, and by 0.02 in oxides."], "values": {"formation energy": -0.689}, "volume_above_measured_percent": -5.6, "vCPU_hours": 0.42, "longest_run": "Our DFT code, LDA single point (22 atoms, 81 k-points): 1.7 min on 4 vCPUs (Intel Xeon)"}], "GGAs": [{"method": "BLYP", "program": "our DFT code", "caution": "Some of these results are doubtful; see the notes after them.", "values": {"formation energy": -0.721}, "volume_above_measured_percent": 17.0, "vCPU_hours": 0.44, "longest_run": "Our DFT code, BLYP single point (22 atoms, 24 k-points, spin-polarised): 56 s on 4 vCPUs (Intel Xeon)", "notes_on_the_results": {"notes": ["Its relaxation moved far from the starting structure, so its bonding may differ from the real crystal's."]}}, {"method": "PBE", "program": "VASP 6.6.1", "values": {"formation energy": -0.685}, "volume_above_measured_percent": 5.8}, {"method": "PBE", "program": "our DFT code", "values": {"formation energy": -0.689}, "volume_above_measured_percent": 5.8, "vCPU_hours": 0.28, "longest_run": "Our DFT code, PBE single point (22 atoms, 75 k-points): 1.7 min on 4 vCPUs (Intel Xeon)"}, {"method": "PBEsol", "program": "our DFT code", "values": {"formation energy": -0.687}, "volume_above_measured_percent": -0.3, "vCPU_hours": 0.34, "longest_run": "Our DFT code, PBEsol single point (22 atoms, 75 k-points): 1.7 min on 4 vCPUs (Intel Xeon)"}, {"method": "PBEsol", "program": "VASP 6.6.1", "values": {"formation energy": -0.684}, "volume_above_measured_percent": -0.3}, {"method": "revPBE", "program": "our DFT code", "caution": "Some of these results are doubtful; see the notes after them.", "values": {"formation energy": -0.667}, "volume_above_measured_percent": 19.3, "vCPU_hours": 0.38, "longest_run": "Our DFT code, revPBE relaxation (22 atoms, 24 k-points, 17 steps): 40 s on 16 vCPUs (Intel Xeon)", "notes_on_the_results": {"notes": ["Its relaxation moved far from the starting structure, so its bonding may differ from the real crystal's."]}}, {"method": "RPBE", "program": "our DFT code", "caution": "Some of these results are doubtful; see the notes after them.", "values": {"formation energy": -0.669}, "volume_above_measured_percent": 20.2, "vCPU_hours": 0.39, "longest_run": "Our DFT code, RPBE single point with band energies (22 atoms, 18 k-points, bands at 8 k-points): 57 s on 4 vCPUs (Intel Xeon)", "notes_on_the_results": {"notes": ["Its relaxation moved far from the starting structure, so its bonding may differ from the real crystal's."]}}], "GGAs with dispersion forces": [{"method": "BEEF-vdW", "program": "VASP 6.6.1", "values": {"formation energy": -0.714}, "volume_above_measured_percent": 5.7}, {"method": "optB86b-vdW", "program": "VASP 6.6.1", "values": {"formation energy": -0.718}, "volume_above_measured_percent": 0.1}, {"method": "optB88-vdW", "program": "VASP 6.6.1", "values": {"formation energy": -0.743}, "volume_above_measured_percent": 1.2}, {"method": "PBE+D3", "program": "our DFT code", "values": {"formation energy": -0.715}, "volume_above_measured_percent": -1.8, "vCPU_hours": 0.33, "longest_run": "Our DFT code, PBE+D3 single point (22 atoms, 75 k-points): 1.7 min on 4 vCPUs (Intel Xeon)"}, {"method": "rev-vdW-DF2", "program": "VASP 6.6.1", "values": {"formation energy": -0.711}, "volume_above_measured_percent": 0.5}, {"method": "revPBE+D3", "program": "our DFT code", "values": {"formation energy": -0.734}, "volume_above_measured_percent": -3.9, "vCPU_hours": 0.33, "longest_run": "Our DFT code, revPBE+D3 single point (22 atoms, 81 k-points): 1.8 min on 4 vCPUs (Intel Xeon)"}, {"method": "rVV10", "program": "VASP 6.6.1", "values": {"formation energy": -0.709}, "volume_above_measured_percent": 1.7}, {"method": "vdW-DF-cx", "program": "VASP 6.6.1", "values": {"formation energy": -0.708}, "volume_above_measured_percent": 0.0}, {"method": "vdW-DF2", "program": "VASP 6.6.1", "values": {"formation energy": -0.754}, "volume_above_measured_percent": 8.7}, {"method": "vdW-DF3-opt2", "program": "VASP 6.6.1", "values": {"formation energy": -0.708}, "volume_above_measured_percent": -0.5}], "meta-GGAs": [{"method": "LAK", "program": "VASP 6.6.1", "values": {"formation energy": -0.853}, "volume_above_measured_percent": 2.9}, {"method": "MS2", "program": "VASP 6.6.1", "values": {"formation energy": -0.766}, "volume_above_measured_percent": 0.9}, {"method": "OFR2", "program": "VASP 6.6.1", "notes": ["In our tests this functional took one or more elements, which it isn't run on, to energies that seem too low by over 0.1 eV per atom. A compound could do the same."], "values": {"formation energy": -0.73}, "volume_above_measured_percent": -1.4}, {"method": "revTPSS", "program": "VASP 6.6.1", "notes": ["In our tests this functional took one or more elements, which it isn't run on, to energies that seem too low by over 0.1 eV per atom. A compound could do the same."], "values": {"formation energy": -0.716}, "volume_above_measured_percent": 3.1}, {"method": "r²SCAN", "program": "our DFT code", "values": {"formation energy": -0.817, "cohesive energy": 3.43}, "volume_above_measured_percent": 1.7, "vCPU_hours": 0.44, "longest_run": "Our DFT code, r²SCAN single point with band energies (22 atoms, 18 k-points, bands at 53 k-points): 28 s on 16 vCPUs (AMD EPYC)"}, {"method": "r²SCAN", "program": "VASP 6.6.1", "values": {"formation energy": -0.819, "cohesive energy": 3.41}, "volume_above_measured_percent": 1.5}, {"method": "r²SCAN", "program": "ABINIT 10.8.3", "values": {"formation energy": -0.813}, "volume_above_measured_percent": 2.1}, {"method": "r²SCAN+D3", "program": "our DFT code", "values": {"formation energy": -0.824}, "volume_above_measured_percent": -1.5, "vCPU_hours": 0.43, "longest_run": "Our DFT code, r²SCAN+D3 single point with band energies (22 atoms, 24 k-points, bands at 67 k-points): 36 s on 16 vCPUs (Intel Xeon)"}, {"method": "r²SCAN+D4", "program": "our DFT code", "values": {"formation energy": -0.816}, "volume_above_measured_percent": -0.4, "vCPU_hours": 0.39, "longest_run": "Our DFT code, r²SCAN+D4 relaxation (22 atoms, 24 k-points, 6 steps): 29 s on 16 vCPUs (Intel Xeon)"}, {"method": "r²SCAN+rVV10", "program": "our DFT code", "values": {"formation energy": -0.811, "cohesive energy": 3.55}, "volume_above_measured_percent": -1.0, "vCPU_hours": 0.4, "longest_run": "Our DFT code, r²SCAN+rVV10 single point with band energies (22 atoms, 24 k-points, bands at 67 k-points): 26 s on 16 vCPUs (AMD EPYC)"}, {"method": "r²SCAN-L", "program": "VASP 6.6.1", "notes": ["In our tests this functional took one or more elements, which it isn't run on, to energies that seem too low by over 0.1 eV per atom. A compound could do the same."], "values": {"formation energy": -0.79}, "volume_above_measured_percent": 0.8}, {"method": "SCAN", "program": "VASP 6.6.1", "values": {"formation energy": -0.805}, "volume_above_measured_percent": 0.4}], "hybrid functionals": [{"method": "B3LYP", "program": "our DFT code", "values": {"formation energy": -0.808}, "volume_above_measured_percent": 9.9, "vCPU_hours": 1.2, "longest_run": "Our DFT code, B3LYP relaxation (22 atoms, 12 k-points, 9 steps): 1.7 min on 16 vCPUs (AMD EPYC)"}, {"method": "HSE06", "program": "our DFT code", "values": {"formation energy": -0.776}, "volume_above_measured_percent": 3.6, "vCPU_hours": 1.2, "longest_run": "Our DFT code, HSE06 relaxation (22 atoms, 12 k-points, 6 steps): 75 s on 16 vCPUs (Intel Xeon)"}, {"method": "HSE06", "program": "VASP 6.6.1", "values": {"formation energy": -0.769}, "volume_above_measured_percent": 2.6}, {"method": "HSE06+D3", "program": "our DFT code", "values": {"formation energy": -0.8}, "volume_above_measured_percent": -4.6, "vCPU_hours": 1.6, "longest_run": "Our DFT code, HSE06+D3 relaxation (22 atoms, 12 k-points, 7 steps): 2.2 min on 16 vCPUs (AMD EPYC)"}, {"method": "HSEsol", "program": "our DFT code", "values": {"formation energy": -0.777}, "volume_above_measured_percent": -0.6, "vCPU_hours": 3.5, "longest_run": "Our DFT code, HSEsol relaxation (22 atoms, 12 k-points, 5 steps): 8.0 min on 16 vCPUs (AMD EPYC)"}, {"method": "PBE0", "program": "our DFT code", "values": {"formation energy": -0.784}, "volume_above_measured_percent": 3.3, "vCPU_hours": 1.4, "longest_run": "Our DFT code, PBE0 single point with band energies (22 atoms, 18 k-points, bands at 1 k-point): 2.1 min on 16 vCPUs (Intel Xeon)"}, {"method": "r²SCAN0", "program": "our DFT code", "values": {"formation energy": -0.863}, "volume_above_measured_percent": 1.0, "vCPU_hours": 1.2, "longest_run": "Our DFT code, r²SCAN0 relaxation (22 atoms, 12 k-points, 5 steps): 92 s on 16 vCPUs (AMD EPYC)"}, {"method": "r²SCANh", "program": "our DFT code", "values": {"formation energy": -0.837}, "volume_above_measured_percent": 1.4, "vCPU_hours": 1.1, "longest_run": "Our DFT code, r²SCAN single point with band energies (22 atoms, 18 k-points, bands at 53 k-points): 52 s on 16 vCPUs (AMD EPYC)"}]}, "without_a_value": [{"methods": ["AM05 in VASP"], "why": "It ran, and gave no value of this that we count. Its report says: Elemental S couldn't be calculated in AM05, so there is no formation energy."}]}